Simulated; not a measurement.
{"series": "Binding of C₅H₇O₂⁻, to give Cu(I) with n × acetylacetonate, at a net charge of +1 − n", "what_changes": "the number of ligands, n", "about": "These values are gathered from the members' own records, and the series may have further members that aren't given here. A pair of members is compared in the methods that have both. The methods disagree on it if two put it in opposite orders, each by more than any stated margin, and it's otherwise too close to tell if one is within that margin. Signs are counted likewise. A percentage is null where the mean size is within the margin. Agreement between methods doesn't show that they're right.", "quantities": [{"quantity": "log₁₀ K of binding, with 12 outer waters", "methods_and_checks": ["Single points in def2-TZVPD and SMD water, with any CCSD(T) in a local approximation (DLPNO) and near its basis limit, on B3LYP-D4's structures and vibrations of the lowest forms that a learned potential proposed, at 25 °C. Any CCSD(T) has ωB97M-V's outer waters. All methods share their arrangements, which scatter by about 6 kJ/mol a solute, so small differences between members may be chance. Against 553 binding constants that were measured, or follow from measured constants, ωB97M-V's values with 12 outer waters were 2.5 powers of ten off on average (50% of their mean size), with a mean error of +1.8. The other methods' average misses were: PBE0-D3(BJ) 3.3, r²SCAN-D4 2.9, CCSD(T) 2.5 (on 131). Between like-charged cases that differ only in the ion or the ligand, the 2741 changes were off by 67% of their measured mean size, and 92% of the 1754 of a power of ten or more had the right sign. Within one oxidation state, the 2708 changes were off by 67% of their measured mean size, and 92% of the 1736 of a power of ten or more had the right sign. The check of ωB97M-V, whose marks were 2 powers of ten, 50% and 85%, was missed."], "members": [{"member": "n = 1", "note": "[Cu(H₂O)₄]⁺ + C₅H₇O₂⁻ ⇌ [Cu(C₅H₇O₂)(H₂O)] + 3 H₂O.", "ωB97M-V": 5.3, "PBE0-D3(BJ)": 7.5, "r²SCAN-D4": 7.9, "CCSD(T)": 7.6}, {"member": "n = 2", "note": "[Cu(C₅H₇O₂)(H₂O)] + C₅H₇O₂⁻ ⇌ [Cu(C₅H₇O₂)₂]⁻ + H₂O.", "ωB97M-V": 4.0, "PBE0-D3(BJ)": 3.2, "r²SCAN-D4": 5.1}], "agreement": {"margin": 0.5, "all methods": {"on_each_member's_sign": {"agree": 2, "disagree": 0}, "on_each_pair's_order": {"agree": 1, "disagree": 0}}, "PBE0-D3(BJ) against ωB97M-V": {"on_each_member's_sign": {"agree": 2, "disagree": 0}, "on_each_pair's_order": {"agree": 1, "disagree": 0}, "mean_difference": 0.7, "mean_absolute_difference_as_percent_of_the_mean_size": 32.3, "mean_absolute_difference_in_changes_between_members_as_percent_of_their_mean_size": 230.8}, "r²SCAN-D4 against ωB97M-V": {"on_each_member's_sign": {"agree": 2, "disagree": 0}, "on_each_pair's_order": {"agree": 1, "disagree": 0}, "mean_difference": 1.85, "mean_absolute_difference_as_percent_of_the_mean_size": 39.8, "mean_absolute_difference_in_changes_between_members_as_percent_of_their_mean_size": 115.4}}}, {"quantity": "log₁₀ K of binding, with no outer waters", "methods_and_checks": ["Single points in def2-TZVPD and SMD water, with any CCSD(T) in a local approximation (DLPNO) and near its basis limit, on B3LYP-D4's structures and vibrations of the lowest forms that a learned potential proposed, at 25 °C. Each species' form was chosen by ωB97M-V, allowing for outer waters, and so needn't be its lowest without them, or in another method. Against 553 binding constants that were measured, or follow from measured constants, ωB97M-V's values with no outer waters were 9.3 powers of ten off on average (185% of their mean size), with a mean error of +9.3. The other methods' average misses were: PBE0-D3(BJ) 10.0, r²SCAN-D4 10.1, LC-ωPBE-D3(BJ) 10.4, CCSD(T) 9.1 (on 188). Between like-charged cases that differ only in the ion or the ligand, the 2741 changes were off by 121% of their measured mean size, and 93% of the 1754 of a power of ten or more had the right sign. Within one oxidation state, the 2708 changes were off by 120% of their measured mean size, and 93% of the 1736 of a power of ten or more had the right sign. The check of ωB97M-V, whose marks were 2 powers of ten, 50% and 85%, was missed."], "members": [{"member": "n = 1", "note": "[Cu(H₂O)₄]⁺ + C₅H₇O₂⁻ ⇌ [Cu(C₅H₇O₂)(H₂O)] + 3 H₂O.", "ωB97M-V": 11.0, "PBE0-D3(BJ)": 11.4, "r²SCAN-D4": 12.6, "LC-ωPBE-D3(BJ)": 12.6, "CCSD(T)": 13.3}, {"member": "n = 2", "note": "[Cu(C₅H₇O₂)(H₂O)] + C₅H₇O₂⁻ ⇌ [Cu(C₅H₇O₂)₂]⁻ + H₂O.", "ωB97M-V": 5.3, "PBE0-D3(BJ)": 6.0, "r²SCAN-D4": 7.6, "LC-ωPBE-D3(BJ)": 7.0}], "agreement": {"margin": 0.5, "all methods": {"on_each_member's_sign": {"agree": 2, "disagree": 0}, "on_each_pair's_order": {"agree": 1, "disagree": 0}}, "PBE0-D3(BJ) against ωB97M-V": {"on_each_member's_sign": {"agree": 2, "disagree": 0}, "on_each_pair's_order": {"agree": 1, "disagree": 0}, "mean_difference": 0.55, "mean_absolute_difference_as_percent_of_the_mean_size": 6.7, "mean_absolute_difference_in_changes_between_members_as_percent_of_their_mean_size": 5.3}, "r²SCAN-D4 against ωB97M-V": {"on_each_member's_sign": {"agree": 2, "disagree": 0}, "on_each_pair's_order": {"agree": 1, "disagree": 0}, "mean_difference": 1.95, "mean_absolute_difference_as_percent_of_the_mean_size": 23.9, "mean_absolute_difference_in_changes_between_members_as_percent_of_their_mean_size": 12.3}, "LC-ωPBE-D3(BJ) against ωB97M-V": {"on_each_member's_sign": {"agree": 2, "disagree": 0}, "on_each_pair's_order": {"agree": 1, "disagree": 0}, "mean_difference": 1.65, "mean_absolute_difference_as_percent_of_the_mean_size": 20.2, "mean_absolute_difference_in_changes_between_members_as_percent_of_their_mean_size": 1.8}}}, {"quantity": "the product's shortest bond from the centre to that ligand, in Å", "methods_and_checks": ["B3LYP-D4 in C-PCM water, with no outer waters. Each species' form was chosen by ωB97M-V, allowing for outer waters, and so needn't be its lowest without them, or in another method."], "members": [{"member": "n = 1", "note": "In [Cu(C₅H₇O₂)(H₂O)].", "B3LYP-D4": 1.943}, {"member": "n = 2", "note": "In [Cu(C₅H₇O₂)₂]⁻.", "B3LYP-D4": 2.015}]}]}